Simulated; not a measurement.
{"formula": "MgZnSe2", "space_group": "P-4m2", "property": "a dopant's or impurity's charge states, levels and formation energy", "of": {"defect": "Sr on Mg's site"}, "series": ["Guests on Mg's site in MgZnSe2 (P-4m2)", "Sr on Mg's site in different crystals"], "results": {"r²SCAN+rVV10": {"method": {"name": "r²SCAN+rVV10 supercell at one k-point, searched from several starting structures in PBEsol, corrected for its size, and set against HSE06's band edges, with the energies of the states that are stable or nearly so from a larger supercell of 96 atoms", "program": "VASP 6.6.1 for the supercells and the alignment of the band edges, and our DFT code for the host's permittivities, gap in HSE06 and competing phases, with our own scripts for the search, the relaxations and the size correction", "known_error": "As it's run here, against 16 measured levels of s and p elements on a site (12 in Si or Ge), this method was 0.09 eV off on average, or 7% of the gap (34% at worst), where guessing mid-gap is 31% off. That passed our mark. It gave no value for 2 more. The tests of the method as it's run here weren't blind: the calculation, and our rules for which values count, were refined after results on those cases had been seen, though nothing was fitted to them. Localised holes have come out as much as 0.8 eV too deep, which for Zn in Ga₂O₃ was 108% of the measured depth. Formation energies were checked only for 8 interstitial 3d metals in Si, and were 0.43 eV (16%) from measured ones on average, and mostly too low.", "formation_energies": "They are VASP's, all lowered by 0.03 eV, which is our DFT code's difference from it on single points at a charge of 0, each with its own elements. That is because VASP's PAW files here are lighter."}, "values": {"host_band_gap_in_HSE06_eV": 2.94, "stable_charges": [1, 0], "transition_levels": [{"charges": "+1/0", "rests_on": "the carrier's orbital in the distorted cell without it, which avoids self-interaction", "above_valence_band_eV": 0.19, "below_conduction_band_eV": 2.76, "kind": "hole localised at the defect"}], "formation_energy_with_fermi_level_at_valence_band_top_eV": {"+2": 1.67, "+1": 1.31, "0": 1.5}, "formation_energy_with_fermi_level_in_mid_gap_eV": 1.5, "growth_for_these_energies": {"favours_the_defect": "most", "chemical_potentials_from_elements_at_0_K_eV": {"Sr": -3.08, "Mg": -1.29}, "in_equilibrium_with": ["the phases into which the crystal would decompose, in its place", "solid MgSe from the Materials Project", "solid SrSe from the Materials Project"]}, "unpaired_electrons": {"+1": 1, "0": 0}, "capture_of_a_carrier": {"charge_before": 1, "captures": "electron", "zero_phonon_line_eV": 2.76, "relaxation_energy_eV": 0.52, "mean_phonon_energy_meV": 22, "huang_rhys_factor": 23.5, "classical_barrier_to_nonradiative_capture_eV": 2.38, "emission_peak_if_radiative_eV": 2.23, "emission_width_at_300_K_eV": 0.4}, "further_charges_may_be_stable": true}, "bader_charges": {"method": "Bader's partition of r²SCAN+rVV10's density in our DFT code, on VASP's structures and spins, in units of e. They are usually much smaller than formal charges.", "by_the_cell's_charge": {"0": {"guest": 1.48, "atom_that_it_replaces": 1.65, "nearest_neighbours": [{"element": "Se", "count": 4, "mean_charge": -1.2, "in_the_perfect_crystal": -1.25}]}}}, "second_code": {"method": "Our DFT code repeated the stable states in r²SCAN+rVV10 as single points on VASP's structures and spins, with its own PAW files and its own energies of the elements. It then searched each for a lower electronic state, with the spin free and the atoms held. The structures, the band edges, any change in a larger supercell and any hydrogen-like estimate are taken from the first calculation, so those aren't checked. For a localised carrier only the closed shell at its structure was repeated, since its energy is taken from that.", "levels_above_valence_band": {"(+1/0)": {"VASP_eV": 0.19, "dft_eV": 0.18, "difference_as_percent_of_the_gap": 0.0}}, "formation_energy_from_the_elements_in_mid_gap": {"VASP_eV": -0.27, "dft_eV": -0.29, "difference_as_percent": -9.7}, "search_by_charge": {"0": "It found no state more than 0.05 eV lower."}}}, "HSE06": {"method": {"name": "HSE06 supercell at one k-point, with the atoms relaxed from where r²SCAN+rVV10 left them after a search in PBEsol, and corrected for its size, with r²SCAN+rVV10's changes of energy in a larger supercell of 96 atoms", "program": "Our DFT code, after the semilocal runs in VASP 6.6.1, with our own scripts for the search, the relaxations and the size correction", "known_error": "As it's run here, against 18 measured levels of s and p elements on a site (13 in Si or Ge), this method was 0.08 eV off on average, or 9% of the gap (36% at worst), and mostly too high, where guessing mid-gap is 32% off. That passed our mark. The tests of the method as it's run here weren't blind: the calculation, and our rules for which values count, were refined after results on those cases had been seen, though nothing was fitted to them. It usually binds a localised hole less deeply than the study in r²SCAN does."}, "values": {"host_band_gap_eV": 2.94, "stable_charges": [0], "transition_levels": [], "further_charges_may_be_stable": true}}, "DD-RSH-CAM": {"method": {"name": "DD-RSH-CAM supercell at one k-point, with the atoms relaxed from where r²SCAN+rVV10 left them after a search in PBEsol, and corrected for its size, with r²SCAN+rVV10's changes of energy in a larger supercell of 96 atoms", "program": "Our DFT code, after the semilocal runs in VASP 6.6.1, with our own scripts for the search, the relaxations and the size correction", "known_error": "As it's run here, against 16 measured levels of s and p elements on a site (13 in Si or Ge), this method was 0.10 eV off on average, or 10% of the gap (42% at worst), and mostly too high, where guessing mid-gap is 31% off. That passed our mark. It gave no value for 2 more. The tests of the method as it's run here weren't blind: the calculation, and our rules for which values count, were refined after results on those cases had been seen, though nothing was fitted to them. Localised holes have come out over 1 eV too deep, which for Li in MgO is over 150% of the measured depth."}, "values": {"host_band_gap_eV": 3.75, "stable_charges": [2, 0], "further_charges_may_be_stable": true, "transition_levels": [{"charges": "+2/0", "above_valence_band_eV": 0.32, "below_conduction_band_eV": 3.43}]}}}, "agreement": "The functionals r²SCAN+rVV10, HSE06 and DD-RSH-CAM disagree on whether this defect can turn positive (a donor level): in r²SCAN+rVV10 it is stable at a charge of +1 and 0; in HSE06 at 0; in DD-RSH-CAM at +2 and 0. A level counts here however deep it is, and needn't dope the crystal. Further charges may be stable in each. No level has a value in two of them. These results aren't independent: the hybrids start from r²SCAN+rVV10's structures and spins, or from each other's, and try no other charge, and r²SCAN+rVV10 takes HSE06's band edges.", "formation_energy_from_the_elements_in_mid_gap": {"about": "The guest comes from its element at 0 K, and any atom that it replaces returns to its own, so no compound limits their chemical potentials. The Fermi level is in the middle of HSE06's gap, and each method has its own lowest charge there. The elements have r²SCAN's structures and magnetic orders in each method, but for weak moments and moves worth under 0.05 eV, and any change that r²SCAN found in a larger supercell is added in each. Unless it's noted otherwise, the r²SCAN and rev-vdW-DF2 values are VASP's, shifted by our DFT code's difference from it on single points in r²SCAN. The HSE06 value comes from the same code and supercells as its levels, with no dispersion forces. The rev-vdW-DF2 value comes from single points in VASP on r²SCAN's structures and spins, at each charge within 0.5 eV of the lowest in r²SCAN. HSE06's and rev-vdW-DF2's formation energies haven't been checked against measurements.", "r²SCAN+rVV10": {"program": "VASP, shifted towards our DFT code", "charge": 0, "energy_eV": -0.29}, "HSE06": {"program": "our DFT code", "charge": 0, "energy_eV": -0.17, "by_charge_with_fermi_level_at_valence_band_top_eV": {"0": -0.17}}, "rev-vdW-DF2": {"program": "VASP, shifted towards our DFT code", "charge": 0, "energy_eV": -0.11}, "agreement": {"on_the_sign": "they agree", "spread_eV": 0.18, "spread_as_percent_of_the_mean_size": 95}}, "explaining_quantities": {"about": "These are for the first supercell, and the charges that came out stable, except those whose energy is only an estimate. Each functional relaxes from the last one's structure, and stops once it's predicted to gain under 8 meV more (16 in r²SCAN, after its first step), so distances may be a few hundredths of an Å off its own minimum, or still the last one's. One k-point can split bonds that should be equal, by as much as 6% for a soft centre in a narrow gap, and so a splitting of that size doesn't show a real distortion. A guest's move off its site may be false too. Orbitals are Kohn–Sham ones at the supercell's one k-point, which misses the band edges, and count from that functional's own valence-band top with no correction for the cell's charge, so they aren't transition levels. The nearest atoms needn't all be bonded.", "host_band_edges_on_r²SCAN+rVV10's_structure_with_the_mean_potentials_aligned": {"r²SCAN+rVV10": {"valence_band_top_eV": 0.0, "conduction_band_bottom_eV": 2.42}, "HSE06": {"valence_band_top_eV": -0.35, "conduction_band_bottom_eV": 2.6}}, "host_static_permittivity_in_r²SCAN_principal_values": [7.8, 8.1, 8.1], "r²SCAN+rVV10": {"moments_and_shares": "within VASP's atomic spheres", "nearest_atoms_of_the_replaced_atom_Å": {"Se": [2.55, 2.55, 2.55, 2.55]}, "by_charge": {"+1": {"nearest_atoms_Å": {"Se": [2.89, 2.9, 2.92, 2.93]}, "guest_off_its_site_Å": 0.36, "largest_move_of_a_host_atom_Å": 0.75, "percent_of_the_trapped_carrier_on_the_guest": 6}, "0": {"no_atom_moved_in_this_functional": true, "nearest_atoms_Å": {"Se": [2.86, 2.86, 2.86, 2.87]}, "guest_off_its_site_Å": 0.02, "largest_move_of_a_host_atom_Å": 0.33, "the_cell's_moment_μB": 0, "highest_filled_orbital": {"eV": -0.1, "percent_on_the_guest": 4}, "lowest_empty_orbital": {"eV": 3.35, "percent_on_the_guest": 1}}}}, "HSE06": {"moments_and_shares": "Hirshfeld's and Voronoi's, in our DFT code", "nearest_atoms_of_the_replaced_atom_Å": {"Se": [2.54, 2.54, 2.54, 2.54]}, "by_charge": {"0": {"no_atom_moved_in_this_functional": true, "nearest_atoms_Å": {"Se": [2.85, 2.86, 2.86, 2.86]}, "guest_off_its_site_Å": 0.02, "largest_move_of_a_host_atom_Å": 0.33, "the_cell's_moment_μB": 0, "highest_filled_orbital": {"eV": -0.14, "percent_on_the_guest": 3}, "lowest_empty_orbital": {"eV": 3.94, "percent_on_the_guest": 2}}}}, "DD-RSH-CAM": {"moments_and_shares": "Hirshfeld's and Voronoi's, in our DFT code", "nearest_atoms_of_the_replaced_atom_Å": {"Se": [2.54, 2.54, 2.54, 2.54]}, "by_charge": {"+2": {"nearest_atoms_Å": {"Se": [2.87, 2.88, 2.88, 3.23, 3.28, 3.42], "Zn": [3.18, 3.34], "Mg": [3.37]}, "guest_off_its_site_Å": 1.76, "largest_move_of_a_host_atom_Å": 1.16, "the_cell's_moment_μB": 0, "highest_filled_orbital": {"eV": 0.05, "percent_on_the_guest": 2}, "lowest_empty_orbital": {"eV": 3.64, "percent_on_the_guest": 2}}, "0": {"nearest_atoms_Å": {"Se": [2.87, 2.88, 2.88, 2.88]}, "guest_off_its_site_Å": 0.02, "largest_move_of_a_host_atom_Å": 0.35, "the_cell's_moment_μB": 0, "highest_filled_orbital": {"eV": -0.12, "percent_on_the_guest": 4}, "lowest_empty_orbital": {"eV": 4.76, "percent_on_the_guest": 2}}}}}, "structure": {"host": {"relaxed_in": "r²SCAN+rVV10", "relaxed_by": "our DFT code", "cell": {"a": 4.081, "c": 5.816}, "sites": [["Mg", "1a", 0, 0, 0], ["Zn", "1c", 0.5, 0.5, 0.5], ["Se", "2g", 0, 0.5, 0.2628]], "starting_structure": "an ordered model of a disordered alloy, made by putting other elements into a structure from the Materials Project or the Crystallography Open Database and relaxing it with the learned potential PET-OMat"}, "defect_in_r²SCAN+rVV10": {"supercell_vectors_Å": [[-4.081, -8.161, -5.816], [4.081, -8.161, 5.816], [-8.161, 4.081, 5.816]], "the_16_nearest_atoms_from_the_guest_by_charge_Å": {"+1": [["Se", 0.06, 2.51, 1.42], ["Se", -2.18, 0.28, -1.9], ["Se", 2.22, 0.28, -1.87], ["Se", 0.06, -2.44, 1.63], ["Mg", 0.09, -3.97, -0.45], ["Zn", -2.11, -1.9, 2.81], ["Zn", 2.22, -1.9, 2.8], ["Zn", -2.01, 2.35, 2.71], ["Mg", -4.11, 0.26, -0.27], ["Zn", 2.12, 2.35, 2.68], ["Mg", 4.16, 0.29, -0.24], ["Zn", -2.04, -1.76, -3.21], ["Zn", 2.13, -1.75, -3.21], ["Zn", -1.96, 2.35, -3.13], ["Mg", 0.11, 4.42, -0.2], ["Se", -1.96, 0.23, 4.0]], "0": [["Se", 0.01, 2.29, 1.7], ["Se", -2.28, -0.01, -1.72], ["Se", -0.01, -2.29, 1.72], ["Se", 2.29, 0.0, -1.73], ["Mg", 0.03, -4.11, -0.01], ["Mg", 0.0, 4.12, -0.02], ["Mg", 4.13, 0.02, 0.0], ["Zn", -2.07, 2.09, 2.95], ["Mg", -4.17, -0.03, -0.06], ["Zn", 2.07, -2.09, 2.97], ["Zn", -2.09, -2.08, 2.97], ["Zn", 2.08, 2.1, 2.97], ["Zn", -2.1, 2.06, -3.0], ["Zn", -2.1, -2.07, -2.99], ["Zn", 2.07, 2.07, -3.01], ["Zn", 2.09, -2.07, -3.0]]}}}, "notes": {"on all the methods": ["Charges from +2 to −2 were calculated, in a supercell of 48 atoms whose images lie 10.8 Å apart. There, at one mean-value k-point, away from Γ, VASP relaxed 40 defect structures with PBEsol, and then, with r²SCAN+rVV10, the best at each charge that the defect held. A relaxation stops, often at its first step in the second functional, once it is predicted to gain under 4 meV more in the first or 8 meV in the second (16 after its first step), and that gain is counted. One that runs out of steps may have up to 50 meV left. The size correction (after Kumagai and Oba) uses a static permittivity of 7.8 to 8.1 by axis. Of the structures in PBEsol, 16 began from random distortions, at charges of +2 and 0, and twelve of these came to no usable end. Where PBEsol left other forms near the best there, the lowest few were relaxed in r²SCAN+rVV10 too. Last, one in PBEsol began from the best structure of a nearby charge. That stage found no clearly lower state that is counted.", "An electron that might trap itself beside it wasn't sought.", "Only the nearest neighbours are listed, so longer bonds may be left out.", "Every value leaves out spin–orbit coupling, which in r²SCAN+rVV10 narrows the host's gap by 0.12 eV (5%).", "The host was relaxed with its symmetry kept. On a coarser k-mesh that both codes took, VASP's gap with the supercell's PAW files differs from our DFT code's in HSE06 by −0.015 eV (−0.5%), and in DD-RSH-CAM by −0.023 eV (−0.6%).", "DD-RSH-CAM's share of exact exchange comes from the electronic permittivity in r²SCAN, and wasn't made self-consistent. Fitted to the screening in the random-phase approximation on r²SCAN's bands, its inverse range is 1.19 Å⁻¹.", "The search can still miss a lower structure. In 91 settled defects of a random sample, twelve further random starting structures at each charge that they held lowered the least energy at some Fermi level by over 0.1 eV in 11, in r²SCAN's first supercell. The median of those falls was 0.4 eV (17% of the gap), and the largest 1.9 eV. Counting unstable charges too, 27 of 424 states fell by over 0.1 eV. This record's values include no such further random structures.", "To scale any error here, 0.1 eV is 3.4% of this crystal's gap in HSE06. The tests and other runs of ours that the methods' notes cite mostly used earlier builds of the programs."], "on r²SCAN+rVV10": ["Aligned by the mean electrostatic potential, HSE06's valence-band top lies 0.35 eV below r²SCAN+rVV10's, and its conduction-band bottom 0.18 eV above r²SCAN+rVV10's, whose gap is 2.42 eV with the supercell's settings. Unless it is said below, a deep level stays put while those edges move, so its depth changes by that edge's shift.", "With r²SCAN+rVV10, VASP also relaxed the states that are stable or nearly so in a larger supercell, of 96 atoms whose images lie 14.2 Å apart, and corrected them likewise. That changed their energies by +0.04 eV at +1 with the hole trapped, +0.05 eV at +1 with the hole trapped in another way and 0.00 eV at 0. The results include those changes, while the structures and the relaxation that follows a capture are the first cell's. Any other charge takes the change of the nearest one that was repeated without a trapped carrier. Counting from the valence-band top, the first cell alone gave (+1/0) at 0.23 eV.", "At the level (+1/0) the hole is localised on a pair of Se that were 3.86 Å apart. Its energy is taken from the orbital that it empties, in the distorted cell with that orbital filled, since r²SCAN would spread it out, and moves with the valence-band top from r²SCAN to HSE06.", "At a charge of 0, it has 4 Se at 2.86 Å, where Mg had 4 Se at 2.55 Å. At a charge of +1 the defect has the localised hole. It is shared by two Se, which close from 3.86 to 3.34 Å and hold 41% and 27% of its orbital.", "At a charge of +2 it or the atoms near it can rearrange, but the best such structure that was found misses being stable by 0.35 eV where it comes nearest: it has 6 Se at 2.88 to 3.43 Å, 2 Zn at 3.17 to 3.29 Å and 1 Mg at 3.39 Å, where Mg had 4 Se at 2.55 Å, and lies 1.8 Å off the site, and 2 Se atoms have moved 1.1 to 1.2 Å off their sites, and two Se have formed a bond of 2.43 Å.", "These energies put the crystal 29 meV per atom above its competing phases of other formulas, which is within the functional's error, so it is taken as level with them, which narrows the chemical potentials' range or fixes them.", "At a charge of +1 the defect can capture an electron from the conduction-band bottom, which frees 2.76 eV. The atoms then move, by 6.3 amu^½ Å in mass-weighted distance, and give 0.52 eV to phonons, so the emission peaks at 2.23 eV. Of that relaxation, 0.11 eV is the correction for the cell's size, mostly for the ions' polarisation beyond it. The motion and its forces are only those within the cell. By the forces that set off that motion, the phonons' mean energy is 22 meV, and so the Huang–Rhys factor is 23. That makes the band 0.25 eV wide at half its height in the cold, and 0.40 eV at 300 K. The two states' parabolas cross 2.4 eV up, which is the classical barrier to capture without light. Any error in HSE06's gap passes into these energies. Stiff modes rule the phonons' mean energy, so the Huang–Rhys factor is a lower bound. In our tests of an earlier version of this method in GaN, emission peaks were 0.15 to 0.9 eV too low, or 4 to 26% of its gap.", "The supercell's shape and volume were held, and the strain around this Sr reaches its images, so the formation energies may be too high or too low.", "HSE06 often makes so wide a gap too narrow, by a few tenths of an eV or, in the widest, by over 2 eV, so levels may lie further from one edge or both than is given, and one just inside the true gap may be missed. The edges' error also passes into the formation energies of charged states, and of those with a shallow or localised carrier.", "The search was cut short on the side of more positive charges, so one that isn't counted may be stable near the valence band.", "The chemical potentials rest on energies at 0 K in r²SCAN+rVV10, by our DFT code, of the elements, the host and any competing phases, each relaxed within its symmetry and searched for lower magnetic states in small cells. Those phases were picked from lists of known and predicted crystals by earlier calculations and learned potentials' estimates, so one may have been missed. Unmeasured cells that seem to be only the host with a little of the guest weren't counted.", "The formation energy depends only on the difference between the two chemical potentials, and other pairs may give the same."], "on HSE06": ["Our DFT code then relaxed the perfect cell and three of the defect's structures in HSE06, on the same lattice but without dispersion forces. The perfect cell's atoms moved by up to 0.01 Å, which gained 0.00 eV, and the defect's structures were given the same moves beforehand. The valence-band top and the gap of 2.94 eV are HSE06's by our DFT code for the crystal's own cell, whose atoms were relaxed likewise, but on a k-mesh and with its symmetry kept. That hardly changed the gap.", "At each structure's end our DFT code searched for a lower electronic state, with the net spin free. The atoms were held in that search, so it can miss a state that is lower only once they have moved. For the states that count it found none more than 0.03 eV lower.", "With r²SCAN+rVV10, VASP also relaxed the states that are stable or nearly so in a larger supercell, of 96 atoms whose images lie 14.2 Å apart, and corrected them likewise. That changed their energies by +0.04 eV at +1 and 0.00 eV at 0. HSE06 wasn't run in that cell, and its energies at those charges are given the same changes. Any other charge takes the change of the nearest one that was repeated without a trapped carrier. Where its own hole is spread and not trapped, that state takes the change of the one without it.", "The defect is neutral at every Fermi level, with no level found in the gap. No positive state was found to be stable in the gap (though the crossing (+2/0) lies only 0.01 eV inside the valence band). No negative state was found to be stable in the gap.", "Counting from the valence-band top, the study from r²SCAN+rVV10's energies, in the same gap, has (+1/0) at 0.19 eV. That study's energy at a charge of +1 isn't plain r²SCAN's, whose self-interaction tends to spread a carrier. The trapped hole's energy is taken from its orbital, as calculated in the same structure without that carrier.", "At a charge of 0, it has 4 Se at 2.86 Å, where Mg had 4 Se at 2.55 Å.", "At a charge of +2 it can rearrange, but the best such structure that was found misses being stable by 0.02 eV where it comes nearest: it has 6 Se at 2.88 to 3.43 Å, 2 Zn at 3.17 to 3.31 Å and 1 Mg at 3.38 Å, where Mg had 4 Se at 2.55 Å, and lies 1.8 Å off the site, and 2 Se atoms have moved 1.1 to 1.2 Å off their sites, and two Se have formed a bond of 2.38 Å.", "The defect's own relaxation in HSE06 gained 0.02 eV at +2, 0.01 eV at +1 and 0.00 eV at 0.", "HSE06 often makes so wide a gap too narrow, by a few tenths of an eV or, in the widest, by over 2 eV, so levels may lie further from one edge or both than is given, and one just inside the true gap may be missed.", "The search was cut short on the side of more positive charges, so one that isn't counted may be stable near the valence band."], "on DD-RSH-CAM": ["Our DFT code then relaxed the perfect cell and three of the defect's structures in DD-RSH-CAM, on the same lattice but without dispersion forces. The perfect cell's atoms moved by up to 0.02 Å, which gained 0.04 eV, and the defect's structures were given the same moves beforehand. The valence-band top and the gap of 3.75 eV are DD-RSH-CAM's by our DFT code for the crystal's own cell, whose atoms were relaxed likewise, but on a k-mesh and with its symmetry kept. That widened the gap by 0.01 eV. DD-RSH-CAM's share of exact exchange falls from 100% at short range to 19% at long range, which is the inverse of the crystal's electronic permittivity, and is half way between at 0.4 Å.", "At each structure's end our DFT code searched for a lower electronic state, with the net spin free. The atoms were held in that search, so it can miss a state that is lower only once they have moved. For the states that count it found none more than 0.03 eV lower.", "With r²SCAN+rVV10, VASP also relaxed the states that are stable or nearly so in a larger supercell, of 96 atoms whose images lie 14.2 Å apart, and corrected them likewise. That changed their energies by +0.04 eV at +1 and 0.00 eV at 0. DD-RSH-CAM wasn't run in that cell, and its energies at those charges are given the same changes. Any other charge takes the change of the nearest one that was repeated without a trapped carrier. Where its own hole is spread and not trapped, that state takes the change of the one without it.", "As the Fermi level rises through the gap, the defect's charge goes from +2 to 0. (+2/0) lies 0.32 eV above the valence-band top and 3.43 eV below the conduction-band bottom. It takes more than one electron at once (negative U), and there the charge +1 lies 0.12 eV higher. No negative state was found to be stable in the gap.", "Counting from the valence-band top, the study from r²SCAN+rVV10's energies, in HSE06's gap of 2.9 eV, has (+1/0) at 0.19 eV. That puts (+1/0) 2.76 eV below HSE06's conduction-band bottom. That study's energy at a charge of +1 isn't plain r²SCAN's, whose self-interaction tends to spread a carrier. The trapped hole's energy is taken from its orbital, as calculated in the same structure without that carrier.", "At a charge of 0, it has 4 Se at 2.88 Å, where Mg had 4 Se at 2.54 Å. At a charge of +2, it has 6 Se at 2.87 to 3.42 Å, 2 Zn at 3.18 to 3.34 Å and 1 Mg at 3.37 Å, where Mg had 4 Se at 2.54 Å, and lies 1.8 Å off the site, and 2 Se atoms have moved 1.1 to 1.2 Å off their sites, and two Se have formed a bond of 2.36 Å.", "The defect's own relaxation in DD-RSH-CAM gained 0.03 eV at +2, 0.02 eV at +1 and 0.00 eV at 0.", "The following capture's numbers are only for information, and aren't settled, since one of its two states isn't counted as stable. At a charge of +2 the defect can capture an electron from the conduction-band bottom, which frees 3.32 eV. The atoms then move, by 25.0 amu^½ Å in mass-weighted distance, and give 2.49 eV to phonons, so the emission peaks at 0.83 eV. Of that relaxation, 0.09 eV is the correction for the cell's size, mostly for the ions' polarisation beyond it. The motion and its forces are only those within the cell. Any error in DD-RSH-CAM's gap passes into these energies. So this capture's relaxation may include a step from one well to another, which one pair of parabolas doesn't describe, and no phonon energy, Huang–Rhys factor, barrier or width is given. This capture is at the level (+2/+1), 0.44 eV above the valence-band top and 3.32 eV below the conduction-band bottom. That isn't among the levels above, since the state at a charge of +1 misses being stable by 0.12 eV where it comes nearest. In that state, with one unpaired electron and 73% of the atoms' spin on two Se, it has 4 Se at 2.87 to 2.95 Å, where Mg had 4 Se at 2.54 Å, and lies 0.4 Å off the site, and one Se atom has moved 0.8 Å away from the defect's site.", "The search stops at a charge of +2, though the defect may have more electrons to lose. So a level may be missing where the Fermi level is low. Runs beyond it were made, but some didn't settle or moved atoms too far out for this cell.", "This Sr has no valence electron left to give once the defect's charge is 0, so at +2 the further holes are on the host's atoms."]}, "run_times": ["HSE06 single point, with a search for lower states, in our DFT code (48 atoms): 129 s on 8 vCPUs (AMD EPYC).", "HSE06 relaxation, with a search for lower states, in our DFT code, 4 runs (48 atoms): 86 to 371 s each on 8 vCPUs (AMD EPYC, Intel Xeon).", "HSE06 band edges of the host in our DFT code (4 atoms): 5 s on 16 vCPUs (AMD EPYC).", "HSE06 relaxation of the host's own cell in our DFT code (4 atoms): 27 s on 8 vCPUs (Intel Xeon).", "HSE06 band edges of the host in our DFT code (4 atoms): 19 s on 8 vCPUs (Intel Xeon).", "DD-RSH-CAM single point, with a search for lower states, in our DFT code, 2 runs (48 atoms): 207 to 221 s each on 8 vCPUs (AMD EPYC).", "DD-RSH-CAM relaxation, with a search for lower states, in our DFT code, 5 runs (48 atoms): 173 to 618 s each on 8 vCPUs (AMD EPYC, Intel Xeon).", "DD-RSH-CAM band edges of the host in our DFT code (4 atoms): 6 s on 16 vCPUs (AMD EPYC).", "DD-RSH-CAM relaxation of the host's own cell in our DFT code (4 atoms): 16 s on 8 vCPUs (Intel Xeon).", "DD-RSH-CAM band edges of the host in our DFT code (4 atoms): 14 s on 8 vCPUs (Intel Xeon).", "HSE06 single point of a reference in our DFT code, 2 runs (1 to 2 atoms): 14 to 17 s each on 8 vCPUs (AMD EPYC, Intel Xeon).", "r²SCAN+rVV10 single point, with a search for lower states, in our DFT code, 3 runs (48 atoms): 35 to 41 s each on 8 vCPUs (AMD EPYC).", "r²SCAN+rVV10 single point of a reference in our DFT code, 2 runs (1 to 2 atoms): 5 to 8 s each on 8 vCPUs (Intel Xeon)."]}